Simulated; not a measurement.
{"material": "amorphous Fe₄₂Co₃₄B₂₄", "nominal_atomic_percent": {"B": 24.0, "Co": 34.0, "Fe": 42.0}, "how_its_cells_were_made": "The learned potential PET-OMat-S 1.0 cooled 4 melts of about 100 atoms (starting temperature 2700 to 2800 K) at 74 to 76 K/ps, with its pressure corrected to DFT's, to 45% of their starting temperature, and then to 300 K in a few ps. VASP, in r²SCAN at one k-point, with collinear spin from a ferromagnetic start, then relaxed each glass's atoms and volume at 0 K. So fast a quench leaves more disorder than a real glass has, and the composition may really crystallise or unmix.", "cell": "Number 3 of 4. One cell's values scatter about the glass's.", "atoms_in_the_cell": {"B": 24, "Co": 34, "Fe": 42}, "structure": {"method": "A learned potential's quench, relaxed in r²SCAN by VASP.", "cubic_cell_side_angstrom": 9.972, "positions_angstrom": {"B": [[3.67, 8.02, 0.02], [5.25, 3.74, 1.06], [2.58, 2.84, 2.19], [1.44, 7.11, 3.36], [9.54, 0.02, 3.06], [7.47, 7.07, 4.61], [6.49, 9.49, 6.2], [5.84, 0.43, 0.53], [3.75, 1.16, 5.62], [0.8, 2.0, 5.24], [2.18, 9.18, 9.92], [8.13, 5.6, 1.37], [5.0, 8.12, 2.59], [0.26, 4.3, 3.17], [6.87, 5.61, 7.92], [2.03, 4.68, 8.02], [3.34, 2.05, 9.14], [3.76, 5.28, 4.42], [7.17, 8.1, 8.87], [9.31, 3.4, 0.12], [7.39, 3.97, 3.73], [8.43, 3.11, 6.7], [1.97, 5.32, 0.94], [3.45, 5.91, 7.59]], "Co": [[4.55, 1.61, 7.39], [1.22, 6.43, 7.27], [4.09, 0.06, 9.44], [3.77, 3.74, 7.96], [0.43, 9.2, 1.31], [0.07, 1.44, 7.04], [6.77, 3.15, 5.33], [9.47, 7.89, 3.4], [8.74, 6.83, 8.08], [2.69, 4.92, 6.03], [4.13, 4.04, 2.82], [2.21, 5.3, 2.84], [3.54, 7.15, 3.49], [5.2, 4.95, 9.24], [1.99, 0.29, 5.7], [2.91, 6.13, 9.41], [9.23, 3.34, 4.72], [8.62, 3.64, 2.13], [0.95, 3.62, 1.4], [7.23, 3.87, 0.14], [4.36, 1.77, 1.42], [7.09, 1.8, 1.24], [0.61, 8.88, 7.2], [0.78, 7.64, 9.35], [7.78, 1.23, 6.2], [5.85, 5.54, 4.34], [3.25, 3.73, 0.39], [3.56, 9.31, 1.74], [9.77, 0.07, 5.06], [6.43, 4.91, 2.16], [9.46, 1.55, 1.04], [5.76, 8.42, 0.61], [7.82, 9.9, 9.78], [4.44, 9.3, 6.62]], "Fe": [[4.51, 6.24, 1.33], [8.7, 7.64, 0.56], [2.04, 1.25, 0.76], [8.28, 1.98, 8.68], [6.91, 6.29, 9.89], [3.91, 7.01, 5.88], [3.41, 1.53, 3.54], [5.91, 2.64, 3.11], [0.16, 0.17, 9.15], [2.36, 2.55, 6.54], [0.55, 5.22, 9.42], [8.08, 1.55, 3.58], [6.69, 7.46, 6.67], [7.91, 9.52, 2.02], [5.03, 7.28, 8.48], [1.91, 3.5, 4.3], [9.19, 7.4, 5.8], [2.1, 7.44, 1.41], [1.62, 9.29, 3.3], [0.75, 1.73, 3.16], [2.78, 8.17, 7.94], [1.1, 2.78, 8.92], [6.96, 7.31, 2.5], [5.75, 0.08, 2.76], [7.69, 9.21, 4.53], [2.28, 0.59, 8.06], [4.43, 3.27, 5.25], [5.68, 0.96, 5.0], [7.91, 5.21, 6.0], [8.48, 5.63, 3.6], [5.67, 8.06, 4.58], [0.41, 4.06, 6.74], [5.51, 2.31, 9.43], [8.34, 9.26, 7.38], [5.26, 5.23, 6.62], [3.78, 9.35, 4.32], [6.1, 9.82, 8.24], [6.44, 3.39, 7.58], [1.66, 7.87, 5.3], [0.11, 6.07, 1.87], [8.6, 4.42, 8.34], [0.63, 5.67, 4.76]]}}, "density": {"method": "The volume that VASP's r²SCAN gave after the learned potential's quench.", "known_error": "Against 31 measured amorphous metals it was 3% high on average, and its root-mean-square error in a change was 9%.", "g_per_cm3": 7.72}}